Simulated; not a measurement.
{"defect": "interstitial Ga", "place": "5.9 Å into the amorphous InGa₃Zn₂O₈ from interface 2, amorphous InGa₃Zn₂O₈ over amorphous HfO₂", "stack": "amorphous HfO₂ on amorphous InGa₃Zn₂O₈", "series": ["interstitial Ga in a stack of amorphous HfO₂ on amorphous InGa₃Zn₂O₈, by its depth at interface 2, amorphous InGa₃Zn₂O₈ over amorphous HfO₂"], "model": "The clean cell has 260 atoms and is 11.0 × 11.0 Å in the plane. It repeats 14 Å of amorphous InGa₃Zn₂O₈ and 12 Å of amorphous HfO₂, with no vacuum. The periodic stack has 14 Å of amorphous InGa₃Zn₂O₈ and 12 Å of amorphous HfO₂, with two abrupt interfaces and no hydrogen. Both glasses were melted and quenched together, with walls to keep their cations from mixing, on the learned potential NEP89, and then annealed on the learned potential PET-MAD, while a restraint kept the layers from polarising along the normal. This one was chosen from 8 that r²SCAN relaxed, by their energies, gaps, built-in fields and odd coordinations. It was quenched as InGaZnO₄, and Ga then replaced half of the In, evenly in depth and on the sites with fewer neighbours. r²SCAN aged it by keeping whichever of 601 local disturbances lowered it, and relaxed its atoms and its period at a fixed area. The glass rearranged on that replacement, with atoms moving by up to 2.3 Å, so a site may have other neighbours than in the InGaZnO₄ stack. It is one model of many possible local structures.", "method": "Plane-wave PAW DFT in our DFT code, with waves that fade out about a cutoff of 510 eV and end at 561, the one k-point (¼, ¼, ¼) and 0.01 eV of Gaussian smearing. The meta-GGA r²SCAN and the screened hybrid HSE06 each relaxed all the atoms, at a fixed lattice. The learned potential PET-MAD, which knows no charge, relaxed 126 starts near this site and proposed 32 forms. Rough neutral single points, and then the relaxed states' orbitals, suggested which charges could be stable with the Fermi level between about 0.0 and 3.1 eV on HSE06's scale below. No charge past ±4 was tried, nor past ±2 in a cell that differs from the clean one only by an O atom or an added H. r²SCAN relaxed the likeliest forms, and some that were built by rule, with the charge +3, +2, +1 or 0. In each charge that it held, it also relaxed any new form among the lowest two that another learned potential found from those forms and 32 or more distortions. That search had two rounds, whose starts and forms are counted together, repeats included. The second had more and other distortions, and handed up to twice as many forms to r²SCAN. HSE06 relaxed the lowest of them and further starts, with the charge +3, +2 or +1. Each charge's lowest state was then solved again, in every functional, with a free spin and a search for lower electronic states. A charge counts only if it stays at the defect. Its periodic images are removed by this study's own solution of Komsa and Pasquarello's model, with a Gaussian charge and a fitted dipole between layers of calculated permittivity, lined up at the far atoms. As a check, HSE06 relaxed each state again in a cell of twice the area, without that search. A layer's band edges are calculated apart, in the same functional on a k-mesh, and lined up by the potential at its inner atoms. They are the bulk material's, and lack a thin layer's confinement, though a monolayer's are those of the lone sheet. A crystal's have r²SCAN's shift from spin–orbit coupling, which nothing else has, and a glass's lie in the tails of its bands. No energy has vibrations or temperature.", "known_errors": "Against 10 measured levels of dangling bonds at Si and SiC under SiO₂, HSE06 was 0.58 eV off on average (28% of the gap). That failed our check, as it did no better between like cases than predicting no change. On Si its +1/0 levels were on average 0.31 eV too low (28%), and its 0/−1 levels 0.13 eV too high (12%). On SiC those of a C adatom over a second-layer C, which may not be the measured centre, were 2.01 eV too high (62%). Against 46 measured levels of main-group defects in bulk crystals, placed in the middle of such stacks' channels, HSE06 gave a value for 43, and was 0.13 eV off on average (7% of the gap). That missed our marks, but beat predicting no change between like cases. Against 24 measured levels of transition metals placed likewise, HSE06 was 0.18 eV off on average (13% of the gap). That passed our check. Against 9 measured levels in insulators, which are less surely assigned, HSE06 gave a value for 7, and was 0.54 eV off on average (8% of the insulator's calculated gap), mostly too low. That missed our marks, but beat predicting no change between like cases. Against 36 measured valence offsets at insulators, HSE06 was 0.73 eV off on average (36% of their size), mostly too low. That missed our marks, but beat predicting no change between like cases. HSE06's isotropic hyperfine couplings were a median of 22% from 9 measured ones. That missed our marks, but beat predicting no change between like cases. A 4×4 k-mesh moved r²SCAN's formation energies of seven defects by up to 0.03 eV (about 1%) in a stack on Si that is 12 Å wide, and a Si vacancy's by 0.18 eV (about 5%) in one of 11 Å. The search for forms had one round unless the method says two, and it can miss a lower one, above all in a glass. After one round, a harder search put some charge over 0.1 eV lower in r²SCAN in 18 of 70 random defects, by 0.55 eV on average (19% of those formation energies) and up to 1.3. After two, a third round did so in 8 of 50 others, by 0.47 eV on average (23% of those formation energies) and up to 1.0. A state with fewer than two unpaired electrons had our DFT code's light search for lower electronic states, and its standard one lowered none of 180 such states. In 139 defects, VASP's r²SCAN levels on the same structures differed by 0.02 eV on average (0.8% of the first layer's HSE06 gap).", "notes": ["In HSE06's charge +3 the stack has rebonded well beyond the defect, and an atom over 5 Å away has moved by over 1 Å. Its energy and levels include that rearrangement.", "In HSE06's charge +3 the atoms that have moved or rebonded reach nearly or right across the cell, so that form may need its own periodic images. A cell of twice the area gave no check of it.", "None of the other charges that were tried gave HSE06 a deep level in that range. This cell can't show a shallow level.", "In HSE06 the valence band of amorphous HfO₂ reaches into the gap of amorphous InGa₃Zn₂O₈, to 0.24 eV, so a level or a Fermi level under that lies in that band."], "conventions": "Edges, levels and orbitals count from each functional's own valence edge of amorphous InGa₃Zn₂O₈, where that layer comes nearest to the defect. A formation energy has the Fermi level there, and exchanges atoms with α-Ga. A solid element has its r²SCAN structure, a dense k-mesh, and no spin unless it's Cr, Mn, Fe, Co or Ni. A hybrid's energy for a metal is a doubtful zero, as the program often warned there of an unstable state, and its search lowered Co and Ni by 0.1 to 0.3 eV an atom. Atoms keep their numbers in the clean stack. The near atoms' places count from the defect's centre, with z across the layers. Each is at its periodic image nearest that, so a bond may cross the cell's edge. An IAO charge is an atom's charge in our DFT code's intrinsic atomic orbitals.", "band_edges_eV": {"HSE06": {"amorphous InGa₃Zn₂O₈": {"valence": 0.0, "conduction": 2.86}, "amorphous HfO₂": {"valence": 0.24, "conduction": 5.8}}, "HISS": {"amorphous InGa₃Zn₂O₈": {"valence": 0.0, "conduction": 3.81}, "amorphous HfO₂": {"valence": 0.31, "conduction": 6.67}}, "TASK": {"amorphous InGa₃Zn₂O₈": {"valence": 0.0, "conduction": 2.71}, "amorphous HfO₂": {"valence": 0.08, "conduction": 5.4}}, "r²SCAN": {"amorphous InGa₃Zn₂O₈": {"valence": 0.0, "conduction": 1.71}, "amorphous HfO₂": {"valence": 0.1, "conduction": 4.55}}}, "lowest held charges as the Fermi level rises through the gap of amorphous InGa₃Zn₂O₈": {"HSE06": ["+3"], "HISS": ["+3"], "TASK": ["+3"], "r²SCAN": ["+3"]}, "charge_states": [{"charge": "+3", "formation_energy_eV": {"HSE06": -8.07, "HISS": -9.99, "r²SCAN": -5.22}, "in_HSE06": {"net_spin_moment_mu_B": 0, "atoms": [{"atom": "Ga261", "bonds_angstrom": {"O211": 1.873, "O77": 1.889, "O206": 1.929, "O93": 1.946, "O253": 2.082}, "iao_charge": 1.07}, {"atom": "Ga3", "bonds_angstrom": {"O80": 1.853, "O95": 1.907, "O249": 1.944, "O78": 2.056, "O105": 2.129}, "iao_charge": 1.05, "iao_charge_in_the_clean_stack": 1.04}, {"atom": "O101", "bonds_angstrom": {"Ga22": 1.809, "Zn42": 1.997, "Zn45": 2.009}, "bond_angles_degrees": [94.6, 101.5, 148.4], "iao_charge": -1.06, "iao_charge_in_the_clean_stack": -0.92}, {"atom": "Ga6", "bonds_angstrom": {"O234": 1.837, "O203": 1.925, "O75": 1.943, "O118": 1.945, "O240": 2.085}, "iao_charge": 1.08, "iao_charge_in_the_clean_stack": 1.07}, {"atom": "O93", "bonds_angstrom": {"Ga261": 1.946, "In37": 2.174, "Zn56": 2.19, "In24": 2.312}, "bond_angles_degrees": [79.6, 82.3, 91.4, 96.9, 133.2, 147.1], "iao_charge": -0.9, "iao_charge_in_the_clean_stack": -0.83}, {"atom": "Ga7", "bonds_angstrom": {"O133": 1.818, "O74": 1.845, "O224": 1.849, "O225": 1.907}, "bond_angles_degrees": [88.7, 91.1, 104.1, 115.3, 124.7, 127.6], "iao_charge": 1.07, "iao_charge_in_the_clean_stack": 1.06}, {"atom": "O107", "bonds_angstrom": {"Ga13": 1.874, "Ga10": 2.034, "Hf152": 2.125}, "bond_angles_degrees": [92.0, 97.5, 146.5], "iao_charge": -0.82, "iao_charge_in_the_clean_stack": -0.79}, {"atom": "Ga8", "bonds_angstrom": {"O253": 1.813, "O112": 1.826, "O235": 1.83, "O119": 1.885}, "bond_angles_degrees": [102.8, 104.2, 106.4, 109.3, 116.3, 117.2], "iao_charge": 1.14, "iao_charge_in_the_clean_stack": 1.08}], "new_bonds_angstrom": {"Ga3–O78": 2.06, "Ga10–O231": 1.94, "In24–O118": 2.41, "In24–O222": 2.21, "Ga35–O186": 2.18, "Zn42–O101": 2.0, "Zn51–O95": 2.24, "Zn56–O93": 2.19, "O67–Hf155": 2.2, "O77–Ga261": 1.89, "O93–Ga261": 1.95, "Hf150–O207": 2.57, "Hf152–O184": 2.23, "Hf175–O189": 2.77, "O206–Ga261": 1.93, "O211–Ga261": 1.87, "O253–Ga261": 2.08}, "broken_bonds_angstrom": {"Ga3–O101": 3.0, "Ga6–O93": 3.67, "Ga7–O107": 2.64, "Ga8–O211": 3.24, "Ga13–O206": 3.02, "Ga13–O231": 2.82, "Ga14–O115": 2.67, "In24–O77": 3.9, "In26–O211": 3.45, "In32–O93": 3.57, "Zn42–O112": 3.7, "Zn44–O231": 3.12, "Zn50–O96": 2.73, "O67–Hf145": 3.95, "Hf153–O184": 3.38}, "largest_move_of_a_host_atom_angstrom": {"within 5 Å": 1.44, "beyond": 1.43}, "included_correction_for_periodic_images_eV": 0.12, "near_atoms_angstrom": {"Ga261": [0.0, 0.0, 0.0], "O211": [-0.92, -0.13, 1.63], "O77": [-1.38, 0.56, -1.16], "O206": [0.25, -1.65, -0.96], "O93": [1.3, 1.22, -0.79], "O253": [1.83, -0.61, 0.79], "In24": [2.26, -0.82, -1.32], "O68": [-2.33, -1.94, -0.1], "Ga18": [-0.79, -2.93, -0.14], "Zn56": [2.75, 1.15, 0.84], "Ga1": [-1.48, 2.32, -1.48], "O185": [0.09, 2.6, 1.83], "Ga40": [-2.93, -0.56, -1.18], "Ga29": [-0.75, 1.2, 2.89], "Ga8": [1.64, -2.11, 1.8], "Zn47": [-2.68, -1.12, 1.6], "O119": [0.03, -3.06, 1.6], "In37": [1.82, 3.28, -1.25], "O118": [4.11, 0.51, -0.53], "O112": [2.08, -1.56, 3.49], "O235": [2.89, -3.3, 1.21], "Ga13": [0.81, -2.96, -3.62], "O105": [-3.52, -1.82, 3.17], "Ga10": [3.2, -1.5, -3.97], "Ga6": [4.66, 1.19, -2.27], "O203": [4.46, -0.64, -2.84], "O240": [3.98, 3.09, -1.77], "O234": [-4.6, 1.72, -2.48], "O101": [-4.47, -3.77, 0.79], "O75": [3.96, 1.83, -3.97], "O95": [-2.02, -3.81, 4.05], "Ga22": [-4.83, -3.3, -0.92], "O107": [1.8, -2.41, -5.12], "Zn45": [-3.14, -5.19, 0.3], "Zn42": [4.82, -3.28, 1.7], "Ga3": [-3.9, -3.84, 3.74], "O133": [4.5, -2.91, -4.33], "Hf152": [1.91, -1.1, -6.79], "O249": [5.33, -3.04, 3.79], "O80": [-4.3, 5.4, 3.3], "Ga7": [4.01, -3.57, -5.95], "O225": [2.7, -4.93, -6.22], "O78": [-4.41, -4.34, 5.67], "O224": [3.29, -2.65, -7.38], "O74": [5.37, -4.75, -6.38]}}, "higher_forms_without_the_electronic_search": {"HSE06": [{"eV_higher": 0.27, "net_spin_moment_mu_B": 0, "new_bonds_angstrom": {"Ga10–O231": 1.96, "In24–O222": 2.2, "Ga35–O186": 2.17, "Zn42–O101": 2.17, "Zn56–O93": 2.07, "O67–Hf155": 2.19, "O77–Ga261": 1.91, "O93–Ga261": 1.91, "Hf150–O207": 2.58, "Hf152–O184": 2.27, "Hf175–O189": 2.78, "Hf178–O242": 2.65, "O185–Ga261": 2.05, "O211–Ga261": 1.87, "O253–Ga261": 1.99}, "broken_bonds_angstrom": {"Ga6–O93": 3.64, "Ga7–O107": 2.75, "Ga8–O211": 3.06, "Ga13–O231": 2.92, "In24–O77": 3.23, "In26–O211": 3.36, "In32–O93": 3.64, "Zn42–O112": 3.65, "Zn44–O231": 3.2, "Zn50–O96": 2.78, "O67–Hf145": 3.97, "Hf153–O184": 3.4}}], "r²SCAN": [{"eV_higher": 0.03, "net_spin_moment_mu_B": 0, "new_bonds_angstrom": {"Ga10–O231": 1.96, "In24–O222": 2.2, "Ga35–O186": 2.14, "Zn42–O66": 2.27, "Zn42–O101": 2.17, "Zn56–O93": 2.08, "O67–Hf155": 2.2, "O77–Ga261": 1.91, "O93–Ga261": 1.93, "Hf150–O207": 2.59, "Hf152–O184": 2.27, "Hf175–O189": 2.78, "Hf178–O242": 2.59, "O185–Ga261": 2.05, "O211–Ga261": 1.87, "O253–Ga261": 1.99}, "broken_bonds_angstrom": {"Ga6–O93": 3.63, "Ga7–O107": 2.73, "Ga8–O211": 3.06, "Ga13–O231": 2.88, "In24–O77": 3.24, "In26–O211": 3.35, "In32–O93": 3.63, "Zn42–O112": 3.67, "Zn44–O231": 3.15, "Zn50–O96": 2.72, "O67–Hf145": 3.98, "Hf153–O184": 3.39}}, {"eV_higher": 0.27, "net_spin_moment_mu_B": 0, "new_bonds_angstrom": {"Ga1–O93": 1.99, "Ga10–O231": 1.94, "Ga17–O245": 2.08, "Ga35–O186": 2.12, "Zn52–O124": 2.0, "O67–Hf155": 2.21, "O77–Ga261": 2.03, "O93–Ga261": 1.99, "Hf150–O207": 2.62, "Hf152–O184": 2.29, "Hf175–O189": 2.82, "Hf178–O242": 2.58, "O185–Ga261": 2.03, "O211–Ga261": 1.86, "O236–Ga261": 2.09, "O253–Ga261": 2.11}, "broken_bonds_angstrom": {"Ga6–O93": 4.09, "Ga7–O107": 2.73, "Ga8–O211": 2.86, "Ga13–O231": 3.12, "In26–O211": 3.18, "In32–O93": 3.53, "Zn44–O231": 3.36, "Zn50–O96": 2.75, "O67–Hf145": 3.97, "Hf153–O184": 3.41}}, {"eV_higher": 0.7, "net_spin_moment_mu_B": 0, "new_bonds_angstrom": {"Ga3–O78": 1.97, "Ga14–O121": 2.12, "In24–O222": 2.19, "Ga36–O102": 2.2, "Zn42–O66": 2.21, "Zn42–O101": 2.16, "Zn47–O101": 1.98, "O68–Ga261": 1.93, "O77–Ga261": 1.86, "O211–Ga261": 1.77, "O253–Ga261": 1.94}, "broken_bonds_angstrom": {"Ga3–O101": 3.04, "Ga8–O211": 3.11, "Ga14–O115": 3.06, "In24–O77": 2.89, "Zn42–O112": 3.77, "Zn47–O122": 2.47, "Zn47–O211": 3.19, "O67–Hf145": 3.03}}, {"eV_higher": 1.09, "net_spin_moment_mu_B": 0, "new_bonds_angstrom": {"Ga17–O245": 2.09, "In24–O222": 2.33, "O77–Ga261": 1.83, "Hf178–O242": 2.56, "O185–Ga261": 1.98, "O211–Ga261": 1.82, "O236–Ga261": 2.22, "O253–Ga261": 2.02}, "broken_bonds_angstrom": {"Ga8–O211": 2.82, "In26–O211": 3.11, "In38–O123": 2.94, "Ga40–O77": 3.23}}, {"eV_higher": 1.19, "net_spin_moment_mu_B": 0, "new_bonds_angstrom": {"In24–O222": 2.33, "O77–Ga261": 1.81, "Hf178–O242": 2.5, "O185–Ga261": 1.92, "O211–Ga261": 1.82, "O253–Ga261": 1.91}, "broken_bonds_angstrom": {"Ga8–O211": 2.81, "In26–O211": 3.15, "In38–O123": 2.76, "Ga40–O77": 2.94}}]}}], "HSE06's levels beyond that range, without the electronic search, eV": {"+3/+1": 3.23}, "charges_tried_and_not_held": {"HSE06": {"+2": "an electron lay in the stack's own empty states, wholly or in part"}, "r²SCAN": {"+2": "an electron lay in the stack's own empty states, wholly or in part", "0": "an electron lay in the stack's own empty states, wholly or in part"}}, "agreement_of_the_functionals": {"formation_energies_of_one_sign": "1 of 1"}, "run_times": ["r²SCAN relaxation in our DFT code (260 atoms): 227 s on 16 vCPUs (AMD EPYC).", "search of the defect's forms with the learned potential PET-MAD, 2 runs (261 atoms): 519 to 566 s each on 16 vCPUs (AMD EPYC, Intel Xeon).", "r²SCAN single point with a search for lower states in our DFT code (260 atoms): 201 s on 32 vCPUs (AMD EPYC).", "r²SCAN rough single points on the proposed forms in our DFT code, 8 runs (261 atoms): 225 to 279 s each on 16 vCPUs (AMD EPYC 9755, Intel Xeon 6975P-C).", "r²SCAN relaxation in our DFT code, 19 runs (260 to 261 atoms): 16 to 33 s each on one H100.", "relaxations with a learned potential, and not DFT, 3 runs (261 atoms): 13 to 27 s each on one shared H100.", "r²SCAN single point with a search for lower states in our DFT code, 3 runs (261 atoms): 18 to 22 s each on one H100.", "HSE06 relaxation in our DFT code (260 atoms): 405 s on 32 vCPUs (AMD EPYC).", "HSE06 single point with a search for lower states in our DFT code (260 atoms): 1,134 s on 32 vCPUs (AMD EPYC).", "HSE06 relaxation in our DFT code, 6 runs (261 to 521 atoms): 27 to 83 s each on one H100.", "HSE06 single point with a search for lower states in our DFT code (261 atoms): 62 s on one H100.", "HISS single point with a search for lower states in our DFT code (261 atoms): 79 s on one H100.", "HISS single point with a search for lower states in our DFT code (260 atoms): 1,857 s on 32 vCPUs (Intel Xeon).", "TASK single point with a search for lower states in our DFT code (261 atoms): 19 s on one H100.", "TASK single point with a search for lower states in our DFT code (260 atoms): 219 s on 32 vCPUs (AMD EPYC).", "HSE06 relaxation in our DFT code (520 atoms): 54 s on one H200."]}